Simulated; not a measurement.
{"formula": "MgIr2O6", "space_group": "P4_2/mnm", "property": "Bader charges", "method": {"name": "r²SCAN, with Bader's analysis of the density", "program": "our DFT code", "known_error": "In our tests on over 100 crystals, our DFT code's and VASP's mean charges of an element differed by 0.01 e in the median, and by about 0.3 e at most, in perchlorates, where our DFT code's match a calculation with all the electrons."}, "notes": ["A Bader charge is not an oxidation state: in a salt it's usually smaller, and in an alloy it also counts how the atoms share the space.", "Our own script averages the atoms' charges, and gives any maximum of the density on a bond between two like atoms of a non-metal or metalloid to those atoms.", "Electrons between the atoms, as in an electride, count as an atom's unless the density has a maximum there.", "The values leave out spin–orbit coupling.", "The remaining notes are on the crystal's structure and ground state.", "Without a U, r²SCAN can turn an insulating oxide or halide with moments into a metal.", "The magnetic orders were compared without spin–orbit coupling, which is strong on Ir, and can change which is lowest.", "r²SCAN can give a metal moments that are too large, or that the real one lacks, and can choose the wrong order."], "caution": "The crystal's structure or ground state is in some doubt; see the notes after the results.", "values": {"mean_charges_e": {"Mg": 1.76, "Ir": 2.08, "O": -0.99}, "mean_basin_volumes_Å3": {"Mg": 4.4, "Ir": 11.4, "O": 11.3}}, "structure": {"cell": {"a": 4.519, "c": 9.289}, "sites": [["Mg", "2a", 0, 0, 0], ["Ir", "4e", 0, 0, 0.3318], ["O", "4f", 0.3137, 0.3137, 0], ["O", "8j", 0.3008, 0.3008, 0.3306]], "relaxed_in": "r²SCAN", "starting_structure": "a guess, made by putting other elements into another crystal's structure, and relaxing or resizing it with learned potentials"}, "ground_state": {"method": "r²SCAN", "program": "our DFT code", "energy_above_hull_meV_per_atom": 0, "magnetic_order": "antiferromagnetic"}, "notes_on_the_results": {"notes": ["The remaining notes are on the crystal's structure and ground state.", "Spin–orbit coupling takes the ground state's density of states at the Fermi level from 0.22 to 0.16 per eV per atom.", "By the formula's charges, its Ir has four 5d electrons, and in an octahedron spin–orbit coupling usually leaves such an ion with no moment (J = 0). So the real crystal may well have no moments on Ir, and no order of them. In our tests K₂OsBr₆ and Ba₂YIrO₆ kept their moments even with the coupling, though both are really non-magnetic (Warzanowski et al., doi:10.1103/PhysRevB.108.125120, 2023; and Hammerath et al., arXiv:1707.06027, 2017).", "Spin–orbit coupling takes the ground state's largest spin moment from 0.38 to 0.14 μB."]}, "run_times": {"this_property": ["Our DFT code, r²SCAN single point with Bader charges (18 atoms, 486 k-points, spin-polarised): 1.7 min on 16 vCPUs (AMD EPYC)."]}}